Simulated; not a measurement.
{"formula": "Fe4Co3", "space_group": "I4/mmm", "property": "Bader charges", "method": {"name": "r²SCAN, with Bader's analysis of the density", "program": "our DFT code", "known_error": "In our tests on over 100 crystals, our DFT code's and VASP's mean charges of an element differed by 0.01 e in the median, and by about 0.3 e at most, in perchlorates, where our DFT code's match a calculation with all the electrons."}, "notes": ["Sites are numbered by element in the order of the structure's list, and are given only where an element's atoms differ by 0.05 e or more.", "A Bader charge is not an oxidation state: in a salt it's usually smaller, and in an alloy it also counts how the atoms share the space.", "Our own script averages the atoms' charges, and gives any maximum of the density on a bond between two like atoms of a non-metal or metalloid to those atoms.", "Electrons between the atoms, as in an electride, count as an atom's unless the density has a maximum there.", "The remaining notes are on the crystal's structure and ground state.", "r²SCAN puts the magnetic metals Cr, Fe and Co too low in energy beside many of their compounds, so one that has been made can seem unstable, most of all where that element is among its competing phases.", "r²SCAN can give a metal moments that are too large, or that the real one lacks, and can choose the wrong order."], "values": {"mean_charges_e": {"Fe": 0.2, "Co": -0.26}, "charges_of_unlike_sites_e": {"Fe1": 0.13, "Fe2": 0.26}, "mean_basin_volumes_Å3": {"Fe": 11.1, "Co": 11.9}}, "structure": {"cell": {"a": 2.835, "c": 19.99}, "sites": [["Fe", "4e", 0, 0, 0.2874], ["Fe", "4e", 0, 0, 0.4289], ["Co", "2a", 0, 0, 0], ["Co", "4e", 0, 0, 0.142]], "relaxed_in": "r²SCAN", "starting_structure": "a calculated one from the Alexandria database"}, "ground_state": {"method": "r²SCAN", "program": "our DFT code", "energy_above_hull_meV_per_atom": 7, "magnetic_order": "ferromagnetic"}, "run_times": {"this_property": ["Our DFT code, r²SCAN single point with Bader charges (7 atoms, 1,152 k-points, spin-polarised): 77 s on 4 vCPUs (AMD EPYC)."]}}